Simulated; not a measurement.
{"material": "Hf0.5Zr0.5O2 with Yb on 12.5% of the cation sites and compensating vacancies on 3.12% of the O sites, stress-free", "wanted": "its permittivity, stiffness and piezoelectric constants", "series": ["Hf0.5Zr0.5O2 with 4 X on cation sites and 2 anion vacancies, in a cell of 32 formula units, stress-free: the element X changes", "Hf0.5Zr0.5O2 with 2n Yb on cation sites and n anion vacancies, in a cell of 32 formula units, stress-free: the number n changes", "Fluorite oxides with 4 Yb on cation sites and 2 anion vacancies, in a cell of 32 formula units, stress-free: the host changes"], "method": "Plane-wave PAW DFT in our DFT code, at 0 K, in a neutral periodic cell of 32 formula units, Hf14Zr14Yb4O62, with a smooth cutoff centred at 570 eV (510 in HSE06). Structures were searched with the learned potential PET-MAD, and relaxed on the forces of r²SCAN+rVV10. The cations are in one fixed quasi-random arrangement. Vacancies and guest anions are on the lowest sites that a search of each stress-free phase found. The search for the tetragonal phase leans against forms in which Hf and Zr lose their eighth bond, so such a form can lie lower. The cell's edges are relaxed and its angles held, but for the monoclinic one. The 4f shell of Yb is held in the core. Values in r²SCAN, PBEsol, LDA and HSE06 are each relaxed again in that functional, on its own lattice. Gaps are between the last filled and the first empty level on four k-points that include Γ, after a search for lower electronic states. Optical permittivities and Born charges are by perturbation theory, on k-points that our DFT code refines. The ions' harmonic response, the stiffness and the Berry phases are by finite differences on the k-point (¼, ¼, ¼), and in HSE06 on those four points.", "definitions": "Permittivities are relative and at fixed strain, stiffnesses are at fixed field, and piezoelectric constants are the proper ones. All are those of one domain, with no part from moving walls, hopping defects or a change of phase. Axes 1, 2 and 3 are x, y and z, which lie along or near each cell's a, b and c. In the polar phase a is the long axis, and c points along the polarisation as counted from the fluorite structure. The tetragonal phase has a cell like the fluorite's, and its fourfold axis is that of its largest shift, which is usually a. d33f is along c, with the plane across it clamped. A mean is a third of the trace. The effective polar frequency is that at which one vibration with all the Born charges' strength would give the ions' part of the permittivity. The shifts are means along axis 3, for a field or a strain along it, and linearity is tested only there. Coordinations are Hoppe's effective ones.", "known_errors": ["Mean errors of r²SCAN+rVV10 against measurements at room temperature, with marks that were set beforehand: monoclinic and polar fluorites' static permittivity, 17% on 4 values (mark 25%); bulk yttria-stabilised zirconia's static permittivity, 21% on 4 values (mark 20%) and 44% on 1 change with doping, which misses; doped tetragonal and cubic films' static permittivity, 41% on 6 values (mark 25%), which misses; yttria-stabilised zirconia's optical permittivity, 9% on 1 value (mark 10%).", "For HfO2 and its alloys alone, the sizes were off by these amounts: static permittivity −31 to +145% (8 values).", "For ZrO2 and its alloys alone, the sizes were off by these amounts: static permittivity −11 to +27% (6 values); optical permittivity +9% (1 value).", "Laboratories differ by up to about half on these permittivities. Stiffnesses, piezoelectric constants, strained films and uncompensated vacancies weren't checked against measurements.", "Against denser k-meshes, in one or two doped cells, the semilocal permittivities, stiffnesses and e33 moved by 0.2% at most, and the shears' e by under 2%, but the one k-point splits tetragonal HfO2's two equal principal values by up to 6%.", "In 16 polar cells VASP, along our DFT code's patterns of shifts, differed on average by 2.9% in the ions' part of ε33, 3.7% in e33 and 0.6% in C33.", "In 3 doped hafnias, the standard deviation between two or three quasi-random arrangements was 0 to 2% in the monoclinic phase's mean static permittivity, 1 to 5% in the polar one's, 18 to 39% in the tetragonal one's and 7 to 43% in e33.", "In 5 doped zirconias, the standard deviation between two or three quasi-random arrangements was 0 to 1% in the monoclinic phase's mean static permittivity, 1 to 10% in the polar one's, 2 to 7% in the tetragonal one's and 3 to 32% in e33."], "doubts": ["Some of these results are doubtful; see the notes after them."], "phases": {"polar orthorhombic (Pca2₁)": {"mean_static_permittivity": {"r²SCAN+rVV10": 24.1, "r²SCAN": 24.6, "PBEsol": 25.7, "LDA": 25.0, "HSE06": 23.9}, "static_permittivity_11_22_33": {"r²SCAN+rVV10": [20.2, 23.9, 28.2], "r²SCAN": [20.5, 24.6, 28.6], "PBEsol": [21.5, 25.7, 29.8], "LDA": [20.7, 24.8, 29.3], "HSE06": [19.9, 23.7, 28.2]}, "mean_optical_permittivity": {"r²SCAN+rVV10": 4.73, "r²SCAN": 4.71, "PBEsol": 5.15, "LDA": 5.15, "HSE06": 4.41}, "e33_C_per_m2": {"r²SCAN+rVV10": -0.67, "r²SCAN": -0.49, "PBEsol": -0.58, "LDA": -0.72, "HSE06": -0.39}, "e31_C_per_m2": {"r²SCAN+rVV10": 0.12, "r²SCAN": -0.14, "PBEsol": 0.27, "LDA": 0.7, "HSE06": -0.1}, "e32_C_per_m2": {"r²SCAN+rVV10": -1.12, "r²SCAN": -1.06, "PBEsol": -1.0, "LDA": -1.03, "HSE06": -0.96}, "e15_C_per_m2": {"r²SCAN+rVV10": 0.23, "r²SCAN": 0.17, "PBEsol": 0.25, "LDA": 0.32, "HSE06": 0.17}, "e24_C_per_m2": {"r²SCAN+rVV10": 0.76, "r²SCAN": 0.72, "PBEsol": 0.79, "LDA": 0.95, "HSE06": 0.66}, "d33_pm_per_V": {"r²SCAN+rVV10": -1.2, "r²SCAN": -0.5, "PBEsol": -1.1, "LDA": -1.8, "HSE06": -0.2}, "d31_pm_per_V": {"r²SCAN+rVV10": 2.6, "r²SCAN": 1.5, "PBEsol": 3.3, "LDA": 4.9, "HSE06": 1.5}, "d32_pm_per_V": {"r²SCAN+rVV10": -3.5, "r²SCAN": -3.2, "PBEsol": -3.6, "LDA": -3.9, "HSE06": -2.9}, "d15_pm_per_V": {"r²SCAN+rVV10": 3.8, "r²SCAN": 3.0, "PBEsol": 4.4, "LDA": 5.1, "HSE06": 3.2}, "d24_pm_per_V": {"r²SCAN+rVV10": 10.4, "r²SCAN": 9.9, "PBEsol": 11.7, "LDA": 14.8, "HSE06": 8.9}, "d33f_pm_per_V": {"r²SCAN+rVV10": -1.57, "r²SCAN": -1.12, "PBEsol": -1.37, "LDA": -1.65, "HSE06": -0.81}, "C11_C22_C33_GPa": {"r²SCAN+rVV10": [345, 388, 392], "r²SCAN": [330, 383, 388], "PBEsol": [327, 372, 376], "LDA": [356, 398, 401], "HSE06": [322, 391, 394]}, "C23_C13_C12_GPa": {"r²SCAN+rVV10": [134, 118, 149], "r²SCAN": [131, 109, 139], "PBEsol": [131, 115, 142], "LDA": [143, 133, 161], "HSE06": [131, 102, 134]}, "C44_C55_C66_GPa": {"r²SCAN+rVV10": [74, 64, 100], "r²SCAN": [74, 59, 98], "PBEsol": [69, 59, 94], "LDA": [68, 68, 97], "HSE06": [75, 58, 97]}, "Hill_bulk_and_shear_moduli_GPa": {"r²SCAN+rVV10": [213, 92], "r²SCAN": [205, 90], "PBEsol": [205, 87], "LDA": [225, 91], "HSE06": [202, 91]}, "gap_eV": {"r²SCAN+rVV10": 4.2, "r²SCAN": 4.24, "PBEsol": 3.75, "LDA": 3.75, "HSE06": 5.37}, "lattice_constants_A": {"r²SCAN+rVV10": [5.246, 5.07, 5.116], "r²SCAN": [5.263, 5.081, 5.129], "PBEsol": [5.238, 5.065, 5.108], "LDA": [5.187, 5.028, 5.067], "HSE06": [5.255, 5.078, 5.124]}, "what_explains_them_in_r²SCAN+rVV10": {"volume_per_cation_site_A3": 34.01, "density_g_per_cm3": 8.33, "by_element": {"Yb": {"coordination": 6.7, "bond_A": 2.261, "bader_charge_e": 2.22, "mean_born_charge_e": 3.88, "shift_against_O_pm_per_MV_per_cm": 1.09, "shift_against_O_pm_per_percent_of_strain": -0.96}, "Hf": {"coordination": 6.5, "bond_A": 2.121, "bader_charge_e": 2.72, "mean_born_charge_e": 5.16, "shift_against_O_pm_per_MV_per_cm": 1.06, "shift_against_O_pm_per_percent_of_strain": -0.6}, "Zr": {"coordination": 6.6, "bond_A": 2.142, "bader_charge_e": 2.68, "mean_born_charge_e": 5.28, "shift_against_O_pm_per_MV_per_cm": 1.04, "shift_against_O_pm_per_percent_of_strain": -0.57}, "O": {"coordination": 3.4, "bond_A": 2.142, "bader_charge_e": -1.36, "mean_born_charge_e": -2.61}}, "largest_shear_stress_that_the_held_shape_leaves_GPa": 0.8, "anions'_mean_polar_shift_A": 0.235, "vacancies'_and_guest_anions'_sites": [{"what": "anion vacancy", "bonded_sites": ["Hf", "Yb", "Zr"], "nearest_dopant_A": 2.0, "nearest_vacancy_A": 5.8}, {"what": "anion vacancy", "bonded_sites": ["Hf", "Hf", "Zr"], "nearest_dopant_A": 3.5, "nearest_vacancy_A": 5.8}], "effective_polar_frequency_per_cm": 287, "ions'_part_of_the_permittivity_33": {"linear": 23.5, "between fields of ±1 MV/cm": 23.5}, "with_the_ions_clamped": {"e33_C_per_m2": 0.5, "C33_GPa": 428}, "ions'_part_of_e33_C_per_m2": {"linear": -1.17, "between strains of ±0.5%": -1.17}}}, "tetragonal (P4₂/nmc)": {"mean_static_permittivity": {"r²SCAN+rVV10": 31.8, "r²SCAN": 34.4, "PBEsol": 33.7, "LDA": 30.6, "HSE06": 31.8}, "static_permittivity's_principal_values": {"r²SCAN+rVV10": [22.7, 35.2, 37.6], "r²SCAN": [22.4, 37.4, 43.3], "PBEsol": [24.8, 37.2, 39.1], "LDA": [23.8, 33.2, 34.8], "HSE06": [23.9, 35.1, 36.4]}, "mean_optical_permittivity": {"r²SCAN+rVV10": 4.81, "r²SCAN": 4.78, "PBEsol": 5.23, "LDA": 5.25, "HSE06": 4.48}, "Hill_bulk_and_shear_moduli_GPa": {"r²SCAN+rVV10": [203, 79]}, "gap_eV": {"r²SCAN+rVV10": 4.44, "r²SCAN": 4.5, "PBEsol": 3.9, "LDA": 3.85, "HSE06": 5.63}, "lattice_constants_A": {"r²SCAN+rVV10": [5.099, 5.134, 5.101], "r²SCAN": [5.111, 5.155, 5.115], "PBEsol": [5.093, 5.121, 5.095], "LDA": [5.05, 5.069, 5.051], "HSE06": [5.105, 5.139, 5.108]}, "share_of_Hf_and_Zr_with_eight_bonds_of_those_that_vacancies_allow": {"r²SCAN+rVV10": 0.76, "r²SCAN": 0.67, "PBEsol": 0.76, "LDA": 0.81, "HSE06": 0.76}, "what_explains_them_in_r²SCAN+rVV10": {"volume_per_cation_site_A3": 33.39, "density_g_per_cm3": 8.487, "by_element": {"Yb": {"coordination": 7.7, "bond_A": 2.297, "bader_charge_e": 2.23, "mean_born_charge_e": 3.94, "shift_against_O_pm_per_MV_per_cm": 0.91}, "Hf": {"coordination": 6.9, "bond_A": 2.145, "bader_charge_e": 2.74, "mean_born_charge_e": 5.26, "shift_against_O_pm_per_MV_per_cm": 1.32}, "Zr": {"coordination": 6.8, "bond_A": 2.155, "bader_charge_e": 2.69, "mean_born_charge_e": 5.34, "shift_against_O_pm_per_MV_per_cm": 1.14}, "O": {"coordination": 3.5, "bond_A": 2.165, "bader_charge_e": -1.37, "mean_born_charge_e": -2.65}}, "largest_shear_stress_that_the_held_shape_leaves_GPa": 0.4, "anions'_mean_tetragonal_shift_along_a_b_c_A": [0.04, 0.16, 0.03], "vacancies'_and_guest_anions'_sites": [{"what": "anion vacancy", "bonded_sites": ["Hf", "Zr", "Zr", "Zr"], "nearest_dopant_A": 4.0, "nearest_vacancy_A": 5.7}, {"what": "anion vacancy", "bonded_sites": ["Hf", "Hf", "Zr", "Zr"], "nearest_dopant_A": 4.0, "nearest_vacancy_A": 5.7}], "effective_polar_frequency_per_cm": 245, "ions'_part_of_the_permittivity_33": {"linear": 30.5, "between fields of ±1 MV/cm": 30.7}}}, "monoclinic (P2₁/c)": {"mean_static_permittivity": {"r²SCAN+rVV10": 17.5, "r²SCAN": 17.9, "PBEsol": 18.4, "LDA": 17.4, "HSE06": 17.3}, "static_permittivity's_principal_values": {"r²SCAN+rVV10": [14.9, 18.0, 19.5], "r²SCAN": [15.3, 18.4, 20.0], "PBEsol": [15.6, 18.9, 20.6], "LDA": [14.8, 17.9, 19.5], "HSE06": [14.9, 17.7, 19.2]}, "mean_optical_permittivity": {"r²SCAN+rVV10": 4.56, "r²SCAN": 4.53, "PBEsol": 4.94, "LDA": 4.95, "HSE06": 4.24}, "Hill_bulk_and_shear_moduli_GPa": {"r²SCAN+rVV10": [195, 89]}, "gap_eV": {"r²SCAN+rVV10": 3.95, "r²SCAN": 4.03, "PBEsol": 3.58, "LDA": 3.51, "HSE06": 5.18}, "lattice_constants_A": {"r²SCAN+rVV10": [5.321, 5.166, 5.203], "r²SCAN": [5.344, 5.185, 5.208], "PBEsol": [5.318, 5.165, 5.196], "LDA": [5.267, 5.12, 5.16], "HSE06": [5.342, 5.189, 5.196]}, "what_explains_them_in_r²SCAN+rVV10": {"angles_deg": [90.0, 90.0, 99.3], "volume_per_cation_site_A3": 35.29, "density_g_per_cm3": 8.029, "by_element": {"Yb": {"coordination": 6.5, "bond_A": 2.232, "bader_charge_e": 2.21, "mean_born_charge_e": 3.83, "shift_against_O_pm_per_MV_per_cm": 0.5}, "Hf": {"coordination": 6.5, "bond_A": 2.118, "bader_charge_e": 2.71, "mean_born_charge_e": 5.1, "shift_against_O_pm_per_MV_per_cm": 0.54}, "Zr": {"coordination": 6.6, "bond_A": 2.137, "bader_charge_e": 2.68, "mean_born_charge_e": 5.17, "shift_against_O_pm_per_MV_per_cm": 0.52}, "O": {"coordination": 3.4, "bond_A": 2.138, "bader_charge_e": -1.36, "mean_born_charge_e": -2.57}}, "largest_shear_stress_that_the_held_shape_leaves_GPa": 0.9, "vacancies'_and_guest_anions'_sites": [{"what": "anion vacancy", "bonded_sites": ["Hf", "Yb", "Zr"], "nearest_dopant_A": 2.0, "nearest_vacancy_A": 5.6}, {"what": "anion vacancy", "bonded_sites": ["Hf", "Hf", "Zr"], "nearest_dopant_A": 3.6, "nearest_vacancy_A": 5.6}], "effective_polar_frequency_per_cm": 344, "ions'_part_of_the_permittivity_33": {"linear": 13.4, "between fields of ±1 MV/cm": 13.4}}}}, "changes": {"from": "Hf0.5Zr0.5O2, stress-free", "the polar phase's mean static permittivity": {"r²SCAN+rVV10": 1.2, "r²SCAN": 1.0, "PBEsol": 1.5, "LDA": 2.3, "HSE06": 1.2, "methods_agree_on_the_sign": "yes"}, "the polar phase's e33, in C/m²": {"r²SCAN+rVV10": 0.85, "r²SCAN": 0.88, "PBEsol": 0.86, "LDA": 0.89, "HSE06": 0.96, "methods_agree_on_the_sign": "yes"}, "the polar phase's d33 with its plane clamped, in pm/V": {"r²SCAN+rVV10": 2.31, "r²SCAN": 2.36, "PBEsol": 2.45, "LDA": 2.51, "HSE06": 2.51, "methods_agree_on_the_sign": "yes"}, "the tetragonal phase's mean static permittivity": {"r²SCAN+rVV10": -28.4, "r²SCAN": -42.9, "PBEsol": -29.7, "LDA": -15.6, "HSE06": -31.1, "methods_agree_on_the_sign": "yes"}, "the monoclinic phase's mean static permittivity": {"r²SCAN+rVV10": -1.0, "r²SCAN": -0.9, "PBEsol": -1.0, "LDA": -1.1, "HSE06": -0.8, "methods_agree_on_the_sign": "yes"}}, "r²SCAN+rVV10_structure_of_the_polar_phase": {"cell_A": [[10.491, 0.0, 0.0], [0.0, 10.14, 0.0], [0.0, 0.0, 10.231]], "fractional_positions": {"Yb": "0.9850 0.9949 0.0016; 0.7629 0.4799 0.7283; 0.4975 0.4872 0.5003; 0.5142 0.2574 0.2499", "Hf": "0.9829 0.9897 0.5068; 0.0182 0.7586 0.2499; 0.9921 0.4949 0.4947; 0.0163 0.2580 0.7519; 0.7346 0.7554 0.5021; 0.7595 0.2533 0.4845; 0.4956 0.7632 0.7415; 0.5110 0.7516 0.2428; 0.4828 0.4928 0.0072; 0.5089 0.2644 0.7673; 0.2607 0.9918 0.2464; 0.2328 0.7585 0.9995; 0.2307 0.7566 0.5024; 0.2315 0.2636 0.0057", "Zr": "0.0143 0.7568 0.7553; 0.9806 0.4937 0.9969; 0.0194 0.2599 0.2490; 0.7641 0.9895 0.7522; 0.7626 0.9915 0.2609; 0.7412 0.7683 0.0171; 0.7668 0.4923 0.2506; 0.7362 0.2598 0.0002; 0.4824 0.9933 0.9987; 0.4796 0.9820 0.4793; 0.2605 0.9968 0.7498; 0.2690 0.4932 0.7509; 0.2672 0.4909 0.2535; 0.2388 0.2603 0.5032", "O": "0.8594 0.8543 0.8786; 0.8805 0.8498 0.6278; 0.8648 0.8580 0.3823; 0.8778 0.8554 0.1378; 0.9139 0.5995 0.8234; 0.8255 0.5861 0.5483; 0.9375 0.5918 0.3144; 0.8145 0.5941 0.0694; 0.8689 0.3486 0.8712; 0.8963 0.3539 0.6156; 0.8773 0.3601 0.3685; 0.8849 0.3611 0.1220; 0.9280 0.0928 0.8161; 0.8163 0.0878 0.5812; 0.9182 0.1050 0.3437; 0.8138 0.1034 0.0970; 0.6137 0.8581 0.8713; 0.6242 0.9015 0.6189; 0.6115 0.8725 0.3723; 0.6320 0.9008 0.1267; 0.6058 0.6391 0.6283; 0.6781 0.6517 0.3312; 0.5733 0.6590 0.0723; 0.6121 0.4006 0.8726; 0.6343 0.3276 0.6195; 0.6385 0.3856 0.3737; 0.6352 0.3971 0.1199; 0.6733 0.1485 0.8266; 0.6553 0.1250 0.3726; 0.5669 0.1589 0.0620; 0.3583 0.8598 0.8705; 0.3780 0.8600 0.6174; 0.3618 0.8510 0.3724; 0.3839 0.8559 0.1214; 0.4377 0.5987 0.8348; 0.3313 0.6070 0.5868; 0.4330 0.5905 0.3182; 0.3195 0.5968 0.0761; 0.3665 0.3599 0.8809; 0.3869 0.3560 0.6357; 0.3659 0.3565 0.3804; 0.3767 0.3600 0.1244; 0.4326 0.0887 0.8201; 0.3446 0.1034 0.5743; 0.4239 0.0784 0.3154; 0.3164 0.0913 0.0697; 0.1172 0.8906 0.8710; 0.1329 0.8944 0.6229; 0.1114 0.8965 0.3754; 0.1370 0.8870 0.1270; 0.1782 0.6536 0.8273; 0.0718 0.6569 0.5773; 0.1811 0.6580 0.3292; 0.0646 0.6621 0.0704; 0.1156 0.3938 0.8752; 0.1395 0.3961 0.6245; 0.1208 0.3925 0.3749; 0.1322 0.4011 0.1257; 0.1826 0.1610 0.8274; 0.0770 0.1516 0.5797; 0.1799 0.1555 0.3263; 0.0738 0.1660 0.0805"}}, "notes_on_the_results": {"doubts": ["The methods disagree widely on the polar phase's e33, in C/m²: from -0.72 to -0.39.", "In r²SCAN+rVV10, r²SCAN, PBEsol and HSE06 the tetragonal cell has distorted with the cell's own period, and only 67 to 76% of the Hf and Zr that could have eight bonds keep them. That can halve its permittivity."]}, "run_times": ["one phase's search with PET-MAD, and its r²SCAN+rVV10 relaxations in our DFT code, 6 runs (94 atoms): 851 to 3,629 s each on 8 vCPUs (AMD EPYC).", "r²SCAN+rVV10 relaxations and responses to fields and strains, for 3 phases, in our DFT code (94 atoms): 4,403 s on 16 vCPUs (AMD EPYC).", "the phases relaxed again in r²SCAN, in our DFT code, with steps from PET-MAD (94 atoms): 241 s on 8 vCPUs (AMD EPYC).", "r²SCAN relaxations and responses to fields and strains, for 3 phases, in our DFT code (94 atoms): 2,319 s on 16 vCPUs (AMD EPYC).", "the phases relaxed again in PBEsol, in our DFT code, with steps from PET-MAD (94 atoms): 172 s on 8 vCPUs (AMD EPYC).", "PBEsol relaxations and responses to fields and strains, for 3 phases, in our DFT code (94 atoms): 1,893 s on 16 vCPUs (Intel Xeon).", "the phases relaxed again in LDA, in our DFT code, with steps from PET-MAD (94 atoms): 177 s on 8 vCPUs (AMD EPYC).", "LDA relaxations and responses to fields and strains, for 3 phases, in our DFT code (94 atoms): 1,565 s on 16 vCPUs (AMD EPYC).", "HSE06 relaxations and responses to fields and strains, for 3 phases, in our DFT code (94 atoms): 472 s on one H200."]}